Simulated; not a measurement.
{"formula": "Hg3BeTe4", "space_group": "P-43m", "property": "piezoelectric response", "method": {"name": "r²SCAN+rVV10, from the Berry phases and stresses of strained cells, the Born charges and the vibrations at Γ, at 0 K, with the response to a field in r²SCAN", "program": "dft", "known_error": "In our tests of r²SCAN on three crystals like wurtzite, d₃₃ was 2 to 20% from the measured one, and a soft crystal's coefficients, or those whose electrons' and atoms' parts largely cancel, can be much further off."}, "notes": ["The coefficients are the independent ones of one domain, in Voigt's notation, with x along a and y in the plane of a and b. e is for a held strain, and d for a free crystal. Both change sign in the inverted crystal.", "The remaining notes are on the crystal's structure and ground state.", "The ground state's two gaps alone don't show whether spin–orbit coupling has inverted the bands.", "Without spin–orbit coupling, a narrow gap in r²SCAN+rVV10 of a compound of Sb, Te, Hg or Tl can be too wide as well as too narrow.", "With spin–orbit coupling a gap in r²SCAN+rVV10 is usually too narrow, unless the bands are inverted, so it needn't be nearer the real one than the gap without."], "caution": "Some of these results are doubtful; see the notes after them.", "values": {"largest_longitudinal_e_C_per_m2": 0.12, "largest_longitudinal_d_pC_per_N": null, "largest_shear_d_pC_per_N": null, "size_of_hydrostatic_d_pC_per_N": 0.0, "largest_longitudinal_g_mV_m_per_N": 14.6, "largest_thickness_coupling_k2_percent": 0.1, "largest_shear_thickness_coupling_k2_percent": 0.3, "largest_clamped_film_e31f_C_per_m2": 0.1, "largest_harvesting_figure_GPa": 0.07, "e_C_per_m2": {"e14": 0.1}, "d_pC_per_N": null, "elastic_constants_GPa": {"C11": 61.3, "C12": 40.3, "C44": 23.9}}, "structure": {"cell": {"a": 6.295}, "sites": [["Hg", "3c", 0, 0.5, 0.5], ["Be", "1a", 0, 0, 0], ["Te", "4e", 0.227, 0.227, 0.227]], "relaxed_in": "r²SCAN+rVV10", "starting_structure": "a calculated one, made by putting other elements into a structure from the Materials Project or the Crystallography Open Database and relaxing it with the learned potential PET-OMat"}, "ground_state": {"method": "r²SCAN+rVV10", "program": "dft", "energy_above_hull_meV_per_atom": 28, "magnetic_order": "none"}, "notes_on_the_results": {"notes": ["Strain coefficient, for a free crystal, as calculated but too unsure to count: d₁₄ = 4.2 pC/N.", "The longitudinal e is largest in size along [111], at +0.12 C/m². Of that, −0.98 comes from the electrons with the atoms held, and +1.10 from the atoms' shifts, to which the vibration at 107 cm⁻¹ (60% Hg and 39% Te, by kinetic energy) gives +0.66.", "A plate's most nearly longitudinal thickness vibration has a coupling k² of up to 0.1%, with the plate's normal along [111]. Along it, the static permittivity with the cell held is 18.8, and the stiffness against stretching is 79 GPa. A shear thickness vibration's k² is up to 0.3%, with the normal along [110]. Its motion is along (x, y, z) = (0.00, 0.00, 1.00), with an e of 0.10 C/m² in size and a stiffness at zero field of 23.9 GPa. The static permittivity along that normal is 18.8.", "In a film that its substrate holds in the plane, the transverse coefficient e₃₁,f, which is the charge on its faces for a stretch in the plane, is up to 0.10 C/m² in size, with the film's normal along [111]. With that normal, e₃₁,f is −0.10 C/m² for any stretch in the plane. Of the −0.10, +0.88 comes from the electrons with the atoms held, and −0.98 from the atoms' shifts, to which the vibration at 107 cm⁻¹ (60% Hg and 39% Te, by kinetic energy) gives −0.59. The harvesting figure e₃₁,f²/ε is up to 0.07 GPa, with the normal along (x, y, z) = (0.57, 0.57, 0.59), where the film's relative permittivity is 18.8.", "The strain coefficients d are too unsure to count one by one, since together they would change by more than a quarter with C₁₁, C₂₂, … C₆₆ each 1 GPa stiffer and the vibrations stiffer by their likely error. Most of that change comes from the vibrations, the lowest of which is at 15 cm⁻¹. So stiffened, the largest longitudinal d would be 1.8 pC/N and the largest shear coefficient would be 3.1 pC/N. A plate's largest voltage coefficient g is less sensitive, and is 14.6 mV m/N in size, with the field along [111]. The crystal isn't polar, so an equal pressure on all sides gives no polarisation.", "Those oversensitive figures came out as follows: the largest longitudinal d 2.4 pC/N and the largest shear coefficient 4.2 pC/N.", "The electrons' and the atoms' parts largely cancel, so e and the figures that follow from it are rough.", "The lowest vibration at Γ, at 15 cm⁻¹, is too near zero to tell whether the crystal would distort.", "Spin–orbit coupling may invert the bands, and these values, which leave it out, could then be far off."]}, "run_times": {"this_property": ["r²SCAN+rVV10 finite-difference Γ-point phonons with their ground state (8 atoms, 256 k-points): 53 s on 16 vCPUs (AMD EPYC).", "r²SCAN DFPT permittivity and Born charges with their ground state (8 atoms, 256 k-points, further k-points of its own for the field's response): 38 s on 16 vCPUs (AMD EPYC).", "r²SCAN+rVV10 single point with Berry-phase polarisation, 3 runs (8 atoms, 7×7×7 k-mesh): 12 to 46 s each on 4 vCPUs, summing to 83 s.", "Together these used 30 vCPU-minutes."]}}